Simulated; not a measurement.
{"formula": "La2Zn7Ga", "space_group": "P-4m2", "property": "orbital make-up of the electronic states", "method": {"name": "r²SCAN, with Löwdin's projections of the states", "program": "our DFT code", "known_error": "In our tests on 61 crystals, our DFT code and VASP agreed within 0.05 eV on a centre and 1 point on a share nine times in ten, but another choice of orbitals often changes a share by 10 to 60% of itself, and typically moves a centre by 0.1 eV, or by 0.3 for an early metal's d and 0.7 for a metal's p."}, "notes": ["Our DFT code projects the states on free atoms' orbitals, made orthogonal by Löwdin's method, and our own script averages over energy, so counts and shares are approximate.", "A shell's centre is the mean energy of the middle 80% of its filled states, over all its element's atoms, and its marks are the means around their 10% and 90% points. Its count includes its share of the bonds, so a formally empty shell has one too.", "In our tests against measurement (in arXiv:1505.05245 and arXiv:2007.11150), r²SCAN put the d states of Zn and Cd 1.6 to 3.2 eV too high.", "Energies are from the Fermi level, and states are counted down to −12 eV, or −17 for La 5d, Zn 3d, Ga 4s and Ga 4p. A shell may have gaps between its marks, so its centre is a mean and needn't be a level. Weight in a distant band can pull a mark far out, and the centre too.", "Densities of states are of both spins, and are converged to about 5%, except beside narrow peaks and in dips. Those at the Fermi level are averaged over about 0.1 eV, so beside a steep edge they take in its tail.", "The rest of the states lies in shells that aren't named, such as most elements' outer s, or in no orbital, as between the atoms. Most metals' empty p shells aren't projected on, so their neighbours' counts and shares take in part of that weight.", "The d shell of La is wide enough to take in part of the neighbours' states, so its weight in the filled states and at the Fermi level can be too high.", "The f shell of La is empty in the free atom, so its count is mixed in from other states, and its weight in the filled states and at the Fermi level depends much on the projection."], "values": {"filled_shells": {"La 5d": {"electrons_per_atom": 2.8, "centre_eV": -1.85, "lower_mark_eV": -6.1, "upper_mark_eV": -0.2}, "La 4f": {"electrons_per_atom": 0.2, "centre_eV": -1.4, "lower_mark_eV": -5.1, "upper_mark_eV": -0.2}, "Zn 3d": {"electrons_per_atom": 10.0, "centre_eV": -7.27, "lower_mark_eV": -7.7, "upper_mark_eV": -6.7}, "Ga 4s": {"electrons_per_atom": 1.5, "centre_eV": -6.27, "lower_mark_eV": -8.7, "upper_mark_eV": -2.5}, "Ga 4p": {"electrons_per_atom": 3.1, "centre_eV": -2.49, "lower_mark_eV": -6.6, "upper_mark_eV": -0.5}}, "states_at_the_fermi_level_per_eV_per_atom": 0.53, "mean_states_per_eV_per_atom_in_ranges_from_the_fermi_level": {"−1.5 to 0 eV": 0.54, "−0.3 to 0 eV": 0.67, "0 to 0.3 eV": 0.45, "0 to 1.5 eV": 0.33}, "shares_at_the_fermi_level_percent": {"La 5d": 51, "Ga 4p": 7, "La 4f": 4, "Zn 3d": 2, "the rest": 36}, "states_at_the_fermi_level_per_eV_per_atom_of_its_element": {"La 5d": 1.37, "La 4f": 0.1, "Zn 3d": 0.012, "Ga 4s": 0.025, "Ga 4p": 0.39}}, "structure": {"cell": {"a": 4.323, "c": 10.376}, "sites": [["La", "2g", 0, 0.5, 0.2494], ["Zn", "1a", 0, 0, 0], ["Zn", "1b", 0.5, 0.5, 0], ["Zn", "1c", 0.5, 0.5, 0.5], ["Zn", "2g", 0, 0.5, 0.6321], ["Zn", "2g", 0, 0.5, 0.8716], ["Ga", "1d", 0, 0, 0.5]], "relaxed_in": "r²SCAN", "starting_structure": "a calculated one from the Alexandria database"}, "ground_state": {"method": "r²SCAN", "program": "our DFT code", "energy_above_hull_meV_per_atom": 14, "magnetic_order": "none"}, "notes_on_the_results": {"notes": ["Within 1.5 eV of the Fermi level the density of states, per eV and atom and averaged over about 0.1 eV, is highest (0.74) at −0.25 eV. It stays above half of that from −1.28 to +0.33 eV. Within 1.5 eV of the Fermi level it is lowest (0.24) at +0.95 eV."]}, "run_times": {"this_property": ["Our DFT code, r²SCAN single point with density of states (10 atoms, 256 k-points, 1,575-point k-mesh for the density of states): 37 s on 16 vCPUs (AMD EPYC)."]}}